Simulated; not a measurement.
{"formula": "Rb2CoCl4", "space_group": "Pnma", "property": "lattice thermal conductivity", "of": {"temperature_K": 300}, "method": {"name": "the phonons' Boltzmann equation by relaxation times, with three-phonon and isotope scattering but none by spins, and wave-like tunnelling between branches, on forces from r²SCAN+U+rVV10", "program": "The DFT code and phono3py 4.13, with our own scripts for the force constants", "known_error": "In our tests near 300 K, some in PBEsol, crystals that were too anharmonic for this method or had imaginary modes came out at 0.3 to 4 times the measured value."}, "notes": ["An element's sites are numbered in the order in which the structure lists them.", "Wavevectors q are in the reciprocal axes of the conventional cell.", "The remaining notes are on the crystal's structure and ground state.", "In our tests on five chlorides and bromides, the gap in r²SCAN with a U was up to 1.5 eV too narrow.", "r²SCAN+U+rVV10 can choose the wrong magnetic order, or give one to a crystal that really has none."], "caution": "Some of these results are doubtful; see the notes after them.", "values": {"conductivity_W_per_m_K": null}, "structure": {"cell": {"a": 9.249, "b": 7.089, "c": 12.511}, "sites": [["Rb", "4c", 0.019, 0.25, 0.1742], ["Rb", "4c", 0.3724, 0.25, 0.9132], ["Co", "4c", 0.2747, 0.25, 0.5755], ["Cl", "4c", 0.1839, 0.25, 0.4068], ["Cl", "4c", 0.5186, 0.25, 0.5914], ["Cl", "8d", 0.1767, -0.0064, 0.6539]], "relaxed_in": "r²SCAN+U+rVV10 (U = 2.3 eV on Co)", "starting_structure": "a measured one from the Crystallography Open Database"}, "ground_state": {"method": "r²SCAN+U+rVV10", "program": "dft", "energy_above_hull_meV_per_atom": 1, "magnetic_order": "ferrimagnetic", "kind_of_order_is_decided_in_this_method": false}, "notes_on_the_results": {"notes": ["The conductivity isn't settled, since the fitted force constants give imaginary phonons, among them one of 4i cm⁻¹ at q = (2/5, 0, 0) (in the Brillouin zone of Pnma), with 83% of its kinetic energy on Cl (44% on Cl3 and 26% on Cl1) and 14% on Rb, which may be the fit's error or a real instability.", "With the imaginary modes simply left out, phono3py gives 0.24 W/(m K) at 300 K, as a mean over directions, with principal values from 0.24 to 0.26. That is by relaxation times and tunnelling, and without four-phonon scattering. It may be far off, and counts as no value. In our test in DFT, five real crystals with modes of up to 110i cm⁻¹ came out at 0.3 to 1.9 times their measured conductivities.", "The forces are those of the ferrimagnetic state that was calculated, at 0 K. Its spins or orbitals then have less symmetry than the crystal, so the fit averages the force constants over their domains, and misses the harmonic forces by 0.1%. Heat that the spins carry is left out, and so is their scattering of phonons. That scattering would lower the lattice's part, above all where the spins are disordered. In our test at 300 K, MnF₂, MnO and MnTe, and NiO and Fe₂O₃ with a U, came out at 0.7 to 1.4 times their measured conductivities, but Cr₂O₃ at 3.4 times.", "Its harmonic spectrum, by frozen waves, leaves it unsettled whether any mode is imaginary. The lowest came out at 6i cm⁻¹ at q = (1/3, 0, 0).", "The remaining notes are on the crystal's structure and ground state.", "An atom of Co has a shortest bond of 2.26 Å, against 2.08 in the starting structure.", "The magnetic order is undecided, since the lowest states are too close to rank with confidence.", "The gap depends on the order: in r²SCAN+U+rVV10 and on the same k-points, another state, with opposed spins and no net moment, has a gap that is 0.07 eV wider."]}, "run_times": {"this_property": ["Drawing of randomly displaced supercells: 2 s on 4 vCPUs (AMD EPYC).", "r²SCAN+U+rVV10 single point, 54 runs (spin-polarised): from 21 s (84 atoms, 1 k-point) to 1.8 min (140 atoms, 2 k-points) on 16 vCPUs (AMD EPYC), summing to 47 min.", "PBEsol+U single point, 2 runs (28 atoms, 12 k-points, spin-polarised): 37 to 41 s each on 4 vCPUs (AMD EPYC).", "PBEsol+U single point (28 atoms, 48 k-points, spin-polarised): 38 s on 16 vCPUs (AMD EPYC).", "PBEsol+U search for the lowest filling of the orbitals (28 atoms, 4 k-points, spin-polarised, light settings): 88 s on 4 vCPUs (AMD EPYC).", "PBEsol+U relaxation (28 atoms, 12 k-points, spin-polarised, 5 steps): 29 s on 16 vCPUs (AMD EPYC).", "PBEsol+U single point with band energies, 3 runs (28 atoms, 48 k-points, spin-polarised): from 48 s (bands at 13 k-points) to 87 s (bands at 60 k-points) on 16 vCPUs (AMD EPYC), summing to 3.2 min.", "PBEsol+U DFPT permittivity and Born charges with their ground state (28 atoms, 24 k-points, further k-points of its own for the field's response, spin-polarised): 4.5 min on 16 vCPUs (AMD EPYC).", "phono3py, harmonic phonons, after a fit of force constants to given forces (28 atoms, 175 q-points): 2.3 min on 16 vCPUs (AMD EPYC).", "phono3py, phonon Boltzmann transport by relaxation times with three-phonon scattering, after a fit of force constants to given forces (28 atoms, 175 q-points): 3.3 min on 16 vCPUs (AMD EPYC).", "Together these used 17 vCPU-hours."]}}